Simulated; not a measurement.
{"formula": "CsCa(N3)3·H2O", "space_group": "P-1", "property": "point defect", "of": {"defect": "C on O's site"}, "method": {"name": "r²SCAN supercell at one k-point, searched from several starting structures in PBEsol, corrected for its size, and set against HSE06's band edges", "program": "VASP 6.6.1, with our DFT code for the band edges and the permittivity, and pydefect 0.10.1 for the correction", "known_error": "Twenty-four acceptors' levels were 0.26 eV from measured ones on average, and mostly too deep; formation energies were 0.5 eV off for Schottky and Frenkel pairs, nearly all in halides, and a like calculation of neutral oxygen vacancies was 0.8 eV off."}, "notes": ["Charges from +2 to −2 were calculated, in a supercell of 84 atoms whose images lie 10.4 Å apart. There, at one mean-value k-point, away from Γ, VASP relaxed 15 defect structures with PBEsol, and then, with r²SCAN, the best at each charge that the defect held. A relaxation stops, often at its first step in the second functional, once it is predicted to gain under 4 meV more in the first or 8 meV in the second, and that gain is counted. One that runs out of steps may have up to 50 meV left. The size correction (after Kumagai and Oba) uses a static permittivity of 4.9 to 8.2 by axis.", "Only the nearest neighbours are listed, so longer bonds may be left out.", "The remaining notes are on the crystal's structure and ground state.", "r²SCAN makes azides too stable beside N₂. So an azide can seem stable though the real one would release energy by giving off N₂.", "The gap in r²SCAN is typically 20 to 30% too narrow, by our tests."], "caution": "Some of these results are doubtful; see the notes after them.", "structure": {"cell": {"a": 6.835, "b": 7.569, "c": 8.793, "alpha": 71.24, "beta": 82.72, "gamma": 80.39}, "sites": [["Cs", "2i", 0.2424, 0.1806, 0.0956], ["Ca", "2i", 0.3097, 0.1871, 0.6], ["O", "2i", 0.1075, 0.4019, 0.7208], ["N", "2i", 0.0408, 0.8172, 0.4472], ["N", "2i", 0.1852, 0.8664, 0.4661], ["N", "2i", 0.2297, 0.6192, 0.893], ["N", "2i", 0.2559, 0.7743, 0.8705], ["N", "2i", 0.2799, 0.9313, 0.8504], ["N", "2i", 0.3077, 0.436, 0.3387], ["N", "2i", 0.3326, 0.9187, 0.4826], ["N", "2i", 0.3905, 0.5704, 0.2908], ["N", "2i", 0.4709, 0.7044, 0.2421], ["H", "2i", 0.026, 0.5419, 0.3113], ["H", "2i", 0.1565, 0.4909, 0.7612]], "relaxed_in": "r²SCAN", "starting_structure": "a measured one from the Crystallography Open Database"}, "values": {"stable_charges": null, "transition_levels": null, "formation_energy_with_fermi_level_at_valence_band_top_eV": null, "formation_energy_with_fermi_level_in_mid_gap_eV": null}, "ground_state": {"method": "r²SCAN", "program": "our DFT code", "energy_above_hull_meV_per_atom": 206, "magnetic_order": "none"}, "notes_on_the_results": {"notes": ["The band edges are HSE06's, by our DFT code, 5.4 eV apart. Aligned by the mean electrostatic potential, HSE06's valence-band top lies 0.48 eV below r²SCAN's, and its conduction-band bottom 0.39 eV above r²SCAN's, whose gap is 4.53 eV with the supercell's settings. Unless it is said below, a deep level stays put while those edges move, so its depth changes by that edge's shift.", "The defect's levels aren't settled, since at a charge of 0 a run didn't finish or didn't settle.", "The study goes on without counting those runs of the defect, so none of the numbers below is settled. As the Fermi level rises through the gap, the defect's charge goes from +2 to +1, then 0, then −1. (+2/+1) lies 1.28 eV above the valence-band top and 4.13 eV below the conduction-band bottom. (+1/0) lies 2.03 eV above the valence-band top and 3.38 eV below the conduction-band bottom. (0/−1) lies 3.35 eV above the valence-band top and 2.05 eV below the conduction-band bottom.", "At a charge of −1, with one unpaired electron and 74% of the atoms' spin on one C and one N, it has 2 H at 1.09 Å, where O had 2 H at 0.98 Å, and lies 1.1 Å off the site, and 2 N atoms have moved 0.8 to 0.9 Å off their sites. At a charge of 0, it has 2 H at 1.09 Å, where O had 2 H at 0.98 Å, and lies 0.8 Å off the site, and one N atom has moved 1.1 Å towards the defect's site. At a charge of +1, with one unpaired electron and 73% of the atoms' spin on one C and one N, it has 2 H at 1.08 Å, where O had 2 H at 0.98 Å, and lies 0.9 Å off the site, and one N atom has moved 1.1 Å towards the defect's site. At a charge of +2, it has 2 H at 1.09 Å, where O had 2 H at 0.98 Å, and lies 1.3 Å off the site, and one O atom has moved 1.7 Å towards the defect's site.", "Formation energy, not settled: 3.64 eV with the Fermi level in mid-gap (0.33 eV at the valence-band top and 1.59 eV at the conduction-band bottom), with chemical potentials, counted from the elements at 0 K, of −1.29 eV for C and −3.50 eV for O, in equilibrium with solid CaO from the Materials Project, solid CsN₃ from the Materials Project, solid Cs(NH₃)NH₂ from the Materials Project, solid Cs₂CN₂ from the Materials Project and solid CsCa(NH₂)₃ (structure by analogy). By these energies the crystal can't form from H₂, N₂ and O₂ at 1000 K and 1 bar (−0.71 eV for H, −1.03 eV for N and −1.10 eV for O), so, of the growths that its competing phases allow, the one that needs the least of those gases is taken, whether or not it is the best. These energies put the crystal 198 meV per atom above its competing phases of other formulas, so it is taken as level with them, which narrows the chemical potentials' range or fixes them.", "At a charge of −1 the defect can capture a hole from the valence-band top, which frees 3.35 eV. Its luminescence isn't settled, since its levels aren't, so these numbers are only for information. The atoms then move, by 6.9 amu^½ Å in mass-weighted distance, and give 0.98 eV to phonons, so the emission peaks at 2.38 eV. Of that relaxation, 0.37 eV is the correction for the cell's size, mostly for the ions' polarisation beyond it. The motion and its forces are only those within the cell. By the forces that set off that motion, the phonons' mean energy is 118 meV, and so the Huang–Rhys factor is 8.2. That makes the band 0.80 eV wide at half its height in the cold, and 0.81 eV at 300 K. The two states' parabolas cross 1.4 eV up, which is the classical barrier to capture without light. Any error in HSE06's gap passes into these energies.", "At a charge of 0 at least one starting structure didn't settle, or rearranged the whole cell, and is left out."]}, "run_times": {"this_property": ["Our DFT code, r²SCAN single point (28 atoms, 24 k-points): 19 s on 4 vCPUs (AMD EPYC).", "Our DFT code, HSE06 single point with band energies (28 atoms, 18 k-points, bands at 2 k-points): 2.5 min on 16 vCPUs (AMD EPYC).", "Our DFT code, r²SCAN single point with band energies (28 atoms, 48 k-points, bands at 4 k-points): 9 s on 16 vCPUs (AMD EPYC).", "Our DFT code, r²SCAN DFPT Γ-point phonons, permittivity and Born charges with their ground state (28 atoms, 24 k-points, further k-points of its own for the field's response): 71 s on 16 vCPUs (AMD EPYC).", "pydefect, finite-size charge corrections, 18 runs: 2 to 3 s each on 4 vCPUs, summing to 43 s.", "Its runs, timed or not, include those on the perfect crystal, and any on an element, but not those behind its hull of competing phases."]}}